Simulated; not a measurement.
{"subject": "Segregation of Mg in place of W to the (211) twin boundary of WSi2 (C11b)", "series": ["Guests in place of W at the (211) twin boundary of WSi2 (C11b), in which the guest changes", "Mg in place of W at the grain boundaries of WSi2 (C11b), in which the boundary changes"], "method": "Plane-wave PAW r²SCAN, at a cutoff of 330 eV, with no spin–orbit coupling, zero-point energy or entropy. The periodic cell has 162 sites and one guest for every 0.85 nm² of the boundary, 8.4 Å from its images. Its size is fixed, and its second boundary, whose atoms are held, is 12.9 Å away. The learned potential PET-MAD proposed forms at the boundary from 29 starts. r²SCAN relaxed 3 of those forms, mostly the likeliest to be lowest. The perfect crystal, in a cell of 81 sites, was searched likewise. Throughout, the perfect crystal included, the guest replaces one W atom. It may prefer another sort of site, which isn't compared here. A guest beside a vacancy wasn't tried, and a large one may lie lower there. Relaxations ran to 0.015 eV/Å, looser than the program's default, on 4 k-points with a Gaussian smearing of 0.25 eV. Each energy is a single point on 27 k-points, at a smearing of 0.15 eV, with a search for lower electronic states, extrapolated to no smearing. In those the program solves a few k-points and interpolates to the rest, which isn't its default, and the search's trials take a coarser mesh. The other cells' meshes are about as dense. The other methods are such single points on r²SCAN's lowest structures, scaled to their own volume of WSi2: PBEsol (330 eV, lengths × 0.9988) and RPBE (330 eV, lengths × 1.011). Neighbours are an element's atoms up to 1.25 times as far as its nearest. A segregation energy is a form's energy less that of the guest's lowest form in the perfect crystal, so a negative one means that the boundary binds it. The perfect crystal's lowest form was also relaxed in r²SCAN in a cell of 432 sites. That changes its lowest energy by -0.18 eV in r²SCAN, -0.13 eV in PBEsol and -0.14 eV in RPBE, and the segregation energies count from there. Whether the guest would dissolve or precipitate isn't tested.", "known_errors": "In our tests on 6 cases in conducting compounds, twice the area moved the lowest segregation energy by 0.03 eV on average (3% of the mean size, and at most 0.05 eV), and the change in the work of separation by 0.02 eV on average (2% of the mean size, and at most 0.03 eV). Harder searches on other potentials found a form over 0.05 eV lower, in the bulk or at the boundary, in 1 of 20 random cases, and on the faces in 1 of 20. The wider cells were of NiAl, RuAl and TiN, the searches were in those, ZrN and TaN, and neither had a silicide or an antisite. In MoSi2 and WSi2 a defect's energy can converge slowly with the cell's size. So a weak binding's sign may differ at a lower coverage. ", "lab_check": "Too few measurements could be compared to pass or fail our segregation energies in conducting compounds. Against the only one, a loosely measured free energy in NiAl, r²SCAN bound the guest too strongly, by 438% of the measured size.", "clean_boundary": {"method": "r²SCAN", "crystal": "C11b", "disorientation_deg": 42.16, "energy_J_m2": 1.596, "excess_volume_A": 0.22, "work_of_separation_J_m2": 3.33, "roomiest_hole_radius_A": 2.23, "roomiest_hole_radius_in_the_bulk_A": 1.74, "repeat_in_coincidence_cells": 1, "found_by": "A search of 1,173 trials on interatomic potentials, ranked by the learned PET-MAD, varied the grains' slide, the boundary's number of atoms and its repeat, at the crystal's composition. r²SCAN relaxed the lowest candidates, and this is the lowest of those that ended soundly, or the simplest that ties with it."}, "in_the_perfect_crystal": [{"form": "in place of W", "r²SCAN": {"site_without_the_guest": {"neighbours": "10 Si at a mean 2.61 Å and 4 W at a mean 3.21 Å", "Voronoi_volume_A3": 13.4}, "guest_to_neighbours_A": {"Si": [2.64, 2.64, 2.67, 2.67, 2.67, 2.67, 2.67, 2.67, 2.67, 2.67], "W": [3.22, 3.22, 3.22, 3.22]}, "guest_Voronoi_volume_A3": 14.1, "largest_move_of_the_host_A": 0.07, "guest_Bader_charge_e": 1.63}}], "at_the_boundary": [{"form": "in place of W, 1.6 Å from the plane", "such_places_per_nm2": 7.02, "r²SCAN": {"site_without_the_guest": {"neighbours": "9 Si at a mean 2.59 Å and 4 W at a mean 3.21 Å", "Voronoi_volume_A3": 14.1}, "guest_off_that_site_A": 0.39, "guest_to_neighbours_A": {"Si": [2.57, 2.6, 2.64, 2.69, 2.8, 2.8, 2.82, 2.84, 2.96], "W": [2.94, 3.11, 3.45, 3.54]}, "guest_Voronoi_volume_A3": 16.1, "largest_move_of_the_host_A": 0.64, "guest_Bader_charge_e": 1.62, "segregation_energy_eV": -1.13}}, {"form": "in place of W, on the plane (the roomiest site)", "such_places_per_nm2": 3.51, "r²SCAN": {"site_without_the_guest": {"neighbours": "10 Si at a mean 2.65 Å and 4 W at a mean 3.30 Å", "Voronoi_volume_A3": 14.5}, "guest_to_neighbours_A": {"Si": [2.51, 2.52, 2.64, 2.64, 2.7, 2.71, 2.85, 2.86, 2.86, 2.86], "W": [3.26, 3.26, 3.44, 3.44]}, "guest_Voronoi_volume_A3": 15.4, "largest_move_of_the_host_A": 0.28, "guest_Bader_charge_e": 1.63, "segregation_energy_eV": -0.61}}, {"form": "in place of W, 3.0 Å from the plane (the tightest site)", "such_places_per_nm2": 7.02, "r²SCAN": {"site_without_the_guest": {"neighbours": "9 Si at a mean 2.59 Å and 4 W at a mean 3.22 Å", "Voronoi_volume_A3": 13.8}, "guest_to_neighbours_A": {"Si": [2.56, 2.59, 2.63, 2.68, 2.68, 2.71, 2.71, 2.72, 2.77, 3.14], "W": [3.14, 3.2, 3.24, 3.29]}, "guest_Voronoi_volume_A3": 14.8, "largest_move_of_the_host_A": 0.15, "guest_Bader_charge_e": 1.63, "segregation_energy_eV": -0.51}}], "lowest_form": {"segregation_energy_eV": {"r²SCAN": -1.13, "PBEsol": -1.04, "RPBE": -1.01}, "agreement": "The methods agree on the sign. In r²SCAN, PBEsol and RPBE the boundary binds the guest. They span 0.12 eV, or 11% of the largest."}, "cohesion": {"method": "The cell is parted at the weakest cut that was found for the clean boundary (others may be as weak) by 13 Å of vacuum, with a dipole correction, and relaxed. The change in the work of separation is the guest's energy on the faces less that in its lowest form at the boundary (Rice and Wang's measure), so a positive one strengthens it and a negative one embrittles it. This is ideal brittle parting, with no plasticity, and it matters only as far as the guest gathers there. r²SCAN relaxed 4 of the potential's forms on the faces.", "lab_check": "Too few measurements could be compared to pass or fail our changes to cohesion in conducting compounds. r²SCAN had the right sign for 0 of 2 guests that mechanical tests find to strengthen NiAl's boundaries, or for 2 of 2 with the guest left where the cut finds it. No other compound was checked.", "with_the_guest_in_its_lowest_form_on_or_just_under_either_face": {"form": "in place of W, in the outermost plane of a face that ends in Si", "r²SCAN": {"site_without_the_guest": {"neighbours": "7 Si at a mean 2.55 Å and 2 W at a mean 3.13 Å"}, "guest_off_that_site_A": 0.64, "guest_to_neighbours_A": {"Si": [2.71, 2.73, 2.84, 2.86, 2.94, 2.94, 3.06], "W": [3.09, 3.74]}, "largest_move_of_the_host_A": 0.92, "guest_Bader_charge_e": 1.54, "change_in_work_function_eV": -0.17, "segregation_energy_eV": -3.18}, "change_in_work_of_separation_eV_per_guest": {"r²SCAN": -2.04, "PBEsol": -2.12, "RPBE": -1.88}, "at_this_coverage": {"r²SCAN": {"J_m2": -0.38, "percent_of_the_clean_work": -11.5}}, "agreement": "The methods agree on the sign. In r²SCAN, PBEsol and RPBE it lowers the work of separation of the boundary. They span 0.24 eV, or 11% of the largest."}, "with_the_guest_left_where_that_cut_finds_it": {"form": "in place of W, in the outermost plane of a face that ends in Si", "r²SCAN": {"site_without_the_guest": {"neighbours": "7 Si at a mean 2.55 Å and 2 W at a mean 3.13 Å"}, "guest_off_that_site_A": 0.64, "guest_to_neighbours_A": {"Si": [2.71, 2.73, 2.84, 2.86, 2.94, 2.94, 3.06], "W": [3.09, 3.74]}, "largest_move_of_the_host_A": 0.92, "guest_Bader_charge_e": 1.54, "change_in_work_function_eV": -0.17, "segregation_energy_eV": -3.18}, "change_in_work_of_separation_eV_per_guest": {"r²SCAN": -2.04, "PBEsol": -2.12, "RPBE": -1.88}, "at_this_coverage": {"r²SCAN": {"J_m2": -0.38, "percent_of_the_clean_work": -11.5}}, "agreement": "The methods agree on the sign. In r²SCAN, PBEsol and RPBE it lowers the work of this parting, which isn't the easiest. They span 0.24 eV, or 11% of the largest."}}, "structure": {"about": "The lowest form at the boundary, relaxed in r²SCAN, in Å, from the guest outwards. The boundary is normal to z.", "cell": [[9.336, 3.967, 0.0], [-2.873, 7.935, 0.0], [0.0, 0.0, 25.862]], "atoms": "Mg 0.00 0.00 0.00; Si -1.30 1.81 1.28; Si -0.27 -2.58 0.10; Si 0.51 -1.53 -2.09; Si 2.16 1.61 0.13; Si -2.41 -1.24 -0.69; Si 1.79 -0.99 1.91; Si 0.49 1.00 -2.59; Si -0.25 2.75 -0.63; W -0.31 0.15 2.92; Si -2.43 1.28 -1.10; W 2.63 -0.09 -1.66; Si 1.79 1.54 2.44; W -1.66 -0.37 -3.00; Si -0.29 -2.42 2.49; W -3.26 0.33 1.32; Si 2.58 -2.66 -1.09; Si 2.67 2.47 -2.13; Si -3.37 -2.17 1.29; Si -1.68 -2.95 -2.55; W 4.01 0.30 1.35; W 1.80 -3.63 1.37; Si -2.45 -1.23 3.31; Si -0.31 2.74 3.33; W 0.50 -4.10 -1.67; Si -1.68 2.17 -3.52; W 1.93 4.10 -0.27; W -2.42 -3.87 -0.27; Si 3.84 -2.20 1.29; W 1.19 -0.64 -4.46; W 0.47 3.57 -2.99; Si -2.49 1.32 3.76; W -4.54 -0.10 -1.67; Si -3.50 3.06 1.38; W 2.58 -0.11 4.24; Si 4.77 -1.25 -0.68; Si 0.44 -1.52 4.77; Si 3.74 3.08 1.42; Si 4.77 1.31 -1.13; Si 3.35 -1.79 -3.51; Si 1.19 -3.21 -3.95; Si 3.34 0.76 -3.96; Si 2.56 -2.68 3.80; Si 0.43 1.04 5.20; W 1.85 4.10 2.91; W -2.46 -3.83 2.89; Si -0.95 -2.04 -4.91; Si 1.19 1.94 -4.91; Si -5.25 1.51 0.09; Si -0.96 0.50 -5.38; Si -3.83 -1.78 -3.52; Si -4.52 2.45 -2.11; Si -3.84 0.76 -3.95; W 0.43 -4.06 4.28; Si 2.60 2.46 4.73; W -1.72 -0.36 5.67; Si 4.76 -1.25 3.33; Si -5.31 1.52 2.53; Si 4.70 1.30 3.75; Si -1.73 -2.93 5.18; Si 2.63 5.00 -2.55; W -4.59 -0.11 4.27; W 5.49 -0.37 -3.03; W -0.97 -4.60 -4.46; W 3.34 3.34 -4.46; W -3.11 -0.89 -5.83; W -0.96 3.08 -5.84; W 0.44 3.60 5.68; Si -1.72 2.20 6.15; Si 1.92 -2.29 -6.35; Si 1.90 0.25 -6.77; Si -4.57 2.47 4.75; Si 1.19 4.47 -5.38; Si -3.12 -3.46 -5.38; W 4.07 -0.90 -5.85; W 1.16 -0.63 7.09; Si 3.31 -1.77 6.16; Si -3.11 1.68 -6.35; W -0.25 -1.16 -7.27; Si 1.15 -3.20 6.60; Si 3.31 0.77 6.61; Si -3.87 -1.77 6.16; Si 2.58 5.00 5.19; Si -3.88 0.77 6.59; Si 4.07 1.68 -6.35; Si -0.25 -3.71 -6.78; W 5.46 -0.36 5.67; Si -0.24 1.41 -7.75; Si -0.99 -2.03 7.56; Si 1.16 1.94 7.56; Si -5.99 1.94 -4.92; W 1.90 2.81 -7.27; Si -1.00 0.51 8.02; W 3.31 3.34 7.08; Si -2.40 -2.56 -7.75; W -1.00 -4.59 7.09; Si -2.43 -0.02 -8.19; Si -5.28 0.25 -6.77; W -0.99 3.08 8.49; W -3.14 -0.89 8.48; Si -0.28 3.95 -8.19; W 2.61 -1.42 -8.66; W -2.40 -5.13 -7.27; Si 1.16 4.48 8.02; Si -3.15 -3.46 8.02; W -2.42 2.55 -8.65; W 4.04 -0.89 8.48; Si 1.89 -2.29 8.99; Si 4.75 -0.02 -8.19; Si 1.88 0.26 9.41; Si 0.50 -2.82 -9.17; Si 2.65 1.14 -9.17; Si 1.91 5.38 -7.75; Si 0.47 -0.28 -9.62; Si -3.14 1.68 8.98; Si -6.02 1.94 7.56; W -4.57 -1.42 -8.65; W -0.27 -1.16 9.91; Si 4.04 1.68 8.99; Si -0.28 -3.71 9.41; Si -4.53 1.14 -9.17; W -1.68 -1.65 -10.04; W 0.47 2.32 -10.04; W 1.89 2.81 9.91; Si -0.26 1.41 10.39; Si -1.71 0.93 -10.40; Si 2.63 3.69 -9.62; Si -1.68 -4.25 -9.62; Si -5.30 0.26 9.41; Si -2.42 -2.55 10.39; Si -2.44 -0.02 10.83; Si 3.32 -3.04 -10.40; W -2.42 -5.13 9.91; Si -3.87 -3.04 -10.40; Si -0.29 3.95 10.83; W 5.50 -1.65 -10.04; W 2.60 -1.42 11.29; Si 1.44 0.65 -11.61; Si 4.74 -0.02 10.83; W 1.26 -1.84 -11.61; W -2.43 2.55 11.29; Si 1.89 5.38 10.39; Si -0.72 -3.32 -11.61; Si 0.49 -2.82 11.80; Si -3.51 -0.62 -11.61; Si 2.64 1.14 11.81; Si -1.36 3.35 -11.61; Si 3.67 -0.62 -11.61; W -4.59 -1.42 11.29; Si 0.47 -0.28 12.26; W 3.41 2.12 -11.61; W -3.77 2.12 -11.61; Si -4.54 1.14 11.80; W -1.68 -1.65 12.68; W 0.47 2.32 12.68; Si -1.71 0.93 -12.83; Si 3.59 4.62 -11.61; Si 2.63 3.69 12.26; Si -1.68 -4.25 12.26; Si 3.32 -3.04 -12.83; Si -3.87 -3.04 -12.83; W 5.50 -1.65 12.68"}, "run_times": ["relaxations with the learned potential PET-MAD, which propose the guest's sites, 3 runs (81 to 162 atoms): 46 to 146 s each on 16 vCPUs (AMD EPYC).", "r²SCAN relaxation, 17 runs (81 to 162 atoms): 29 to 871 s each on 8 vCPUs (AMD EPYC, Intel Xeon).", "r²SCAN single point, with a search for lower electronic states, in the DFT code, 4 runs (81 atoms): 158 to 264 s each on 8 vCPUs (AMD EPYC).", "PBEsol stresses of the perfect crystal, for its lattice, in the DFT code (3 atoms): 22 s on 16 vCPUs (AMD EPYC).", "PBEsol single point, with a search for lower electronic states, in the DFT code, 4 runs (81 atoms): 87 to 204 s each on 8 vCPUs (AMD EPYC, Intel Xeon).", "RPBE stresses of the perfect crystal, for its lattice, in the DFT code (3 atoms): 25 s on 16 vCPUs (AMD EPYC).", "RPBE single point, with a search for lower electronic states, in the DFT code, 4 runs (81 atoms): 102 to 423 s each on 8 vCPUs (AMD EPYC, Intel Xeon).", "r²SCAN single point, with a search for lower electronic states, in the DFT code, 3 runs (162 to 432 atoms): 28 to 57 s each on one H100.", "r²SCAN single point, with a search for lower electronic states, in the DFT code, 5 runs (162 atoms): 462 to 1,293 s each on 16 vCPUs (Intel Xeon, Intel Xeon 6975P-C).", "PBEsol single point, with a search for lower electronic states, in the DFT code (162 atoms): 230 s on 16 vCPUs (AMD EPYC).", "PBEsol single point, with a search for lower electronic states, in the DFT code, 2 runs (162 atoms): 17 to 22 s each on one H200.", "RPBE single point, with a search for lower electronic states, in the DFT code (162 atoms): 267 s on 16 vCPUs (Intel Xeon 6975P-C).", "RPBE single point, with a search for lower electronic states, in the DFT code, 6 runs (162 to 432 atoms): 19 to 39 s each on one H100.", "r²SCAN single point, with a search for lower electronic states, in the DFT code (162 atoms): 35 s on one H200.", "PBEsol single point, with a search for lower electronic states, in the DFT code, 4 runs (162 to 432 atoms): 23 to 39 s each on one H100.", "r²SCAN relaxation (432 atoms): 14 s on one H100."]}